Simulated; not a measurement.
{"material": "P6₃/mmc Ti(0001) on P6₃/mcm Ti₅Si₃(10-10)", "family": "joints between two conductors", "design": {"substrate": "Ti5Si3", "film": "Ti", "fit": 1}, "method": "One abrupt interface between two stoichiometric slabs in vacuum, at 0 K, with the film strained to the substrate. Indices are on the axes of each space group's standard setting. Each crystal was relaxed beforehand in r²SCAN+rVV10 in VASP. The learned potential PET-MAD ranked its faces and endings, and with D3 chose the arrangement, and but for magnetic metals and some other magnets set the film's thinning and inner displacements and each slab's far face, which DFT holds as they are. r²SCAN+rVV10 in our DFT code (PAW, 480 eV, dipole correction) relaxed up to 6 Å on each side of the interface, and the same atoms of each slab alone, for up to three pairs of endings. The values are those of the pair with the highest work of separation less the cost of its two cuts, which is the potential's less what the bare slabs gain in DFT.", "check_against_measurements": {"summary": "The works were compared with published values for 30 pairs. The 6 pairs of solid elements, whose values rest on estimated surface energies, were 0.27 J/m² off (root mean square), but the 24 of a metal on a carbide, nitride or boride, mostly measured as liquid drops and then raised by 28% (the median by which the solid metals' calculated surface energies exceed their liquids' measured surface tensions), were 1.3 J/m² too high on average, and their differences hardly beat predicting none (1.15 against 1.26 J/m²). The work functions of 41 faces, nearly all of elements, were 0.31 eV off, and 0.11 eV too low on average. Works between other compounds, and the distance, are unchecked. About a fifth of the library was added after this comparison: most of its magnets, ordered alloys and semimetals, every crystal of over 24 atoms, and those with Pr, Nd or a noble gas.", "properties": {"work of separation": {"bar": "missed, with an error in a change of 1.18 J/m², against a bar of 0.45 and 1.44 for predicting no change", "least_change_taken_as_resolved": "1.45 J/m²"}, "contact potential": {"bar": "missed, with an error in a change of 0.41 eV, against a bar of 0.30 and 0.82 for predicting no change", "least_change_taken_as_resolved": "0.45 eV"}}}, "warnings": ["Nothing tests how far the two crystals would react in time, or whether this interface could be grown. Other faces, endings or oxygen contents can give very different values."], "substrate": {"formula": "Ti5Si3", "space_group": "P6_3/mcm", "lattice_lengths_A": [7.44, 7.44, 5.104], "face": "(10-10)", "cells_in_the_ending": 1, "outer_planes_before_relaxing": "Ti₂, Ti₂ at 0.5 Å, Si₂ at 0.9 Å, Si₂ at 2.3 Å", "on_the_relaxed_bare_face": "each element's outermost atom lies at a depth of 0.0 Å for Ti and 0.5 Å for Si", "bare_work_function_eV": 3.64}, "film": {"formula": "Ti", "space_group": "P6_3/mmc", "lattice_lengths_A": [2.93, 2.93, 4.638], "face": "(0001)", "cells_in_the_ending": 1, "outer_planes_before_relaxing": "Ti, Ti at 2.3 Å", "note": "The lattice lengths are the unstrained crystal's, and the bare levels the strained film's.", "bare_work_function_eV": 4.63}, "fit": "10 cells of Ti(0001) on 2 of Ti₅Si₃(10-10), with [1-100] along [0001], in 75.9 Å² and 114 atoms; the film is strained by +1.6% and +0.6% in the plane and −0.6% along its normal", "values": {"work_of_separation_J_per_m2": 4.31, "shortest_distance_across_A": 2.52, "contact_potential_eV": 0.99}, "standard_errors": {"work_of_separation_J_per_m2": 0.09, "contact_potential_eV": 0.51, "shortest_distance_across_A": 0.01}, "definitions": {"work_of_separation_J_per_m2": "The energy to part the interface into two relaxed slabs, with the film still strained.", "shortest_distance_across_A": "The shortest distance between an atom of the substrate and one of the film.", "contact_potential_eV": "The film's work function less the substrate's, on the bare faces that join.", "standard_errors": "Rough allowances for tied endings, a field in a slab, charge in r²SCAN's bands or a semimetal's gap on the k-mesh. They aren't statistical, and leave out the method's own error."}, "search": ["the learned potential PET-MAD, with D3's dispersion, relaxed 30 placings of 3 pairs of endings, and has a work of separation of 4.62 J/m² for this one", "Ti₅Si₃ ends, before relaxing and in one cell of its face, in Ti₂, Ti₂ at 0.5 Å, Si₂ at 0.9 Å, Si₂ at 2.3 Å", "Ti ends, before relaxing and in one cell of its face, in Ti, Ti at 2.3 Å"], "other_endings": ["in the same DFT with Ti₅Si₃ ending in Si₂, Ti₂ at 0.4 Å, Ti₂ at 0.9 Å, Ti₂Si₂ at 2.5 Å, which ranks 0.02 J/m² behind: contact potential −0.03 eV and work of separation 4.26 J/m², with a bare work function of 4.66 eV for Ti₅Si₃ and Ti–Si nearest across (its joined cell's furthest atom, of Si, moved 0.23 Å)", "in the same DFT with Ti₅Si₃ ending in Ti₂Si₂, Ti₂ at 1.6 Å, Ti₂ at 2.1 Å, Si₂ at 2.5 Å, which ranks 0.19 J/m² behind: contact potential +0.67 eV and work of separation 4.13 J/m², with a bare work function of 3.97 eV for Ti₅Si₃ and Ti–Si nearest across (its joined cell's furthest atom, of Ti, moved 0.47 Å)", "another pair of endings ties with the first, in this ranking or in the potential's alone, so its values could have come first"], "bonding": "shortest distance across 2.52 Å (Ti–Ti, the film's atom first); contacts within 1.17 times their covalent radii and 0.7 Å of both atoms' shortest: Ti–Ti 31.6 per nm² at 2.52–3.21 Å, Ti–Si 5.3 per nm² at 2.62–2.63 Å", "structure": {"cell_A": [[5.104, 0.0, 0.0], [0.0, 14.88, 0.0], [0.0, 0.0, 35.84]], "symbols": "Ti Ti Si Si Ti Ti Ti Ti Si Si Si Si Ti Ti Ti Ti Ti Ti Si Si Ti Ti Ti Ti Si Si Si Si Ti Ti Ti Ti Ti Ti Si Si Ti Ti Ti Ti Si Si Si Si Ti Ti Ti Ti Ti Ti Si Si Ti Ti Ti Ti Si Si Si Si Ti Ti Ti Ti Ti Ti Ti Ti Ti Ti Ti Ti Ti Ti Ti Ti Ti Ti Ti Ti Ti Ti Ti Ti Ti Ti Ti Ti Ti Ti Ti Ti Ti Ti Ti Ti Ti Ti Ti Ti Ti Ti Ti Ti Ti Ti Ti Ti Ti Ti Ti Ti Ti Ti", "substrate_atoms": 64, "positions_from_the_learned_potential_A": [[3.82, 1.92, 6.9], [1.28, 5.53, 6.9], [3.84, 4.53, 6.8], [1.26, 2.92, 6.8], [3.83, 6.5, 8.38], [1.27, 0.94, 8.38], [5.1, 3.72, 8.95], [2.55, 3.72, 8.94], [1.28, 5.99, 9.33], [3.83, 1.45, 9.33], [3.83, 5.18, 10.71], [1.28, 2.25, 10.71], [5.1, 7.44, 11.1], [2.55, 7.44, 11.1], [1.28, 4.65, 11.62], [3.83, 2.79, 11.62], [3.82, 5.57, 13.23], [1.28, 1.86, 13.22], [3.83, 0.81, 13.21], [1.27, 6.64, 13.23], [3.82, 2.78, 14.81], [1.27, 4.63, 14.79], [0.01, 14.87, 15.33], [2.56, 0.01, 15.33], [1.27, 2.27, 15.7], [3.83, 5.15, 15.74], [3.85, 1.44, 17.1], [1.26, 5.94, 17.09], [0.01, 3.66, 17.58], [2.53, 3.67, 17.55], [1.31, 0.95, 17.93], [3.81, 6.5, 17.95], [3.82, 9.36, 6.9], [1.28, 12.97, 6.9], [3.84, 11.97, 6.8], [1.26, 10.36, 6.8], [3.83, 13.94, 8.38], [1.27, 8.38, 8.38], [5.1, 11.16, 8.95], [2.55, 11.16, 8.94], [1.28, 13.43, 9.33], [3.83, 8.89, 9.33], [3.83, 12.62, 10.71], [1.28, 9.69, 10.71], [5.1, 0.0, 11.1], [2.55, 0.0, 11.1], [1.28, 12.09, 11.62], [3.83, 10.23, 11.62], [3.83, 13.02, 13.21], [1.27, 9.31, 13.23], [3.83, 8.24, 13.23], [1.28, 14.07, 13.21], [3.82, 10.25, 14.78], [1.27, 12.1, 14.81], [5.1, 7.44, 15.37], [2.54, 7.44, 15.37], [1.28, 9.73, 15.74], [3.82, 12.61, 15.7], [3.81, 8.94, 17.09], [1.31, 13.44, 17.1], [5.08, 11.21, 17.55], [2.56, 11.21, 17.58], [1.26, 8.38, 17.94], [3.87, 13.93, 17.93], [3.72, 12.65, 29.04], [4.56, 11.16, 26.88], [3.74, 12.65, 24.54], [4.6, 11.11, 22.28], [3.7, 12.27, 20.06], [3.72, 0.74, 29.04], [4.56, 14.14, 26.88], [3.74, 0.75, 24.54], [4.54, 14.21, 22.03], [3.86, 1.14, 19.69], [1.17, 14.14, 29.04], [2.01, 12.65, 26.88], [1.18, 14.14, 24.54], [1.92, 12.68, 22.24], [1.3, 13.75, 19.69], [3.72, 3.72, 29.04], [4.56, 2.23, 26.88], [3.74, 3.73, 24.54], [4.47, 2.21, 22.24], [3.79, 3.99, 20.04], [1.17, 2.23, 29.04], [2.01, 0.75, 26.88], [1.18, 2.24, 24.54], [1.99, 0.68, 22.03], [1.16, 2.62, 20.06], [3.72, 6.7, 29.04], [4.56, 5.21, 26.88], [3.74, 6.7, 24.54], [4.67, 5.14, 22.32], [3.76, 6.76, 20.42], [1.17, 5.21, 29.04], [2.01, 3.72, 26.88], [1.18, 5.21, 24.54], [2.05, 3.78, 22.27], [1.22, 5.42, 19.62], [3.72, 9.67, 29.04], [4.56, 8.19, 26.88], [3.74, 9.68, 24.54], [4.51, 8.29, 22.37], [3.76, 9.47, 19.62], [1.17, 8.18, 29.04], [2.01, 6.7, 26.88], [1.18, 8.19, 24.54], [1.95, 6.6, 22.37], [1.21, 8.15, 20.41], [1.17, 11.16, 29.04], [2.01, 9.67, 26.88], [1.18, 11.17, 24.54], [2.13, 9.74, 22.31], [1.23, 10.92, 20.04]], "relaxed_positions_A": [[3.82, 1.92, 6.9], [1.28, 5.53, 6.9], [3.84, 4.53, 6.8], [1.26, 2.92, 6.8], [3.83, 6.5, 8.38], [1.27, 0.94, 8.38], [5.1, 3.72, 8.95], [2.55, 3.72, 8.94], [1.28, 5.99, 9.33], [3.83, 1.45, 9.33], [3.83, 5.18, 10.71], [1.28, 2.25, 10.71], [5.1, 7.44, 11.1], [2.55, 7.44, 11.1], [1.28, 4.65, 11.62], [3.83, 2.79, 11.62], [3.83, 5.56, 13.25], [1.27, 1.88, 13.23], [3.83, 0.81, 13.23], [1.27, 6.64, 13.25], [3.82, 2.77, 14.85], [1.29, 4.65, 14.83], [0.01, 14.86, 15.35], [2.56, 0.02, 15.35], [1.25, 2.28, 15.73], [3.85, 5.14, 15.77], [3.87, 1.44, 17.14], [1.26, 5.96, 17.17], [0.02, 3.68, 17.67], [2.53, 3.68, 17.58], [1.33, 0.96, 17.97], [3.81, 6.48, 17.98], [3.82, 9.36, 6.9], [1.28, 12.97, 6.9], [3.84, 11.97, 6.8], [1.26, 10.36, 6.8], [3.83, 13.94, 8.38], [1.27, 8.38, 8.38], [5.1, 11.16, 8.95], [2.55, 11.16, 8.94], [1.28, 13.43, 9.33], [3.83, 8.89, 9.33], [3.83, 12.62, 10.71], [1.28, 9.69, 10.71], [5.1, 0.0, 11.1], [2.55, 0.0, 11.1], [1.28, 12.09, 11.62], [3.83, 10.23, 11.62], [3.83, 13.0, 13.23], [1.28, 9.32, 13.25], [3.83, 8.24, 13.25], [1.28, 14.08, 13.23], [3.84, 10.23, 14.83], [1.27, 12.11, 14.85], [5.1, 7.45, 15.41], [2.55, 7.43, 15.41], [1.3, 9.75, 15.77], [3.8, 12.6, 15.74], [3.81, 8.93, 17.17], [1.32, 13.44, 17.14], [5.09, 11.21, 17.58], [2.58, 11.2, 17.67], [1.26, 8.4, 17.98], [3.88, 13.93, 17.96], [3.71, 12.65, 29.12], [4.55, 11.16, 26.96], [3.72, 12.65, 24.62], [4.6, 11.08, 22.33], [3.69, 12.32, 20.17], [3.71, 0.74, 29.12], [4.55, 14.14, 26.96], [3.72, 0.75, 24.62], [4.57, 14.25, 22.1], [3.89, 1.12, 19.74], [1.16, 14.13, 29.12], [1.99, 12.65, 26.96], [1.17, 14.14, 24.62], [1.88, 12.67, 22.31], [1.34, 13.77, 19.74], [3.71, 3.72, 29.12], [4.55, 2.23, 26.96], [3.72, 3.72, 24.62], [4.43, 2.22, 22.31], [3.76, 4.01, 20.1], [1.16, 2.23, 29.12], [1.99, 0.74, 26.96], [1.17, 2.24, 24.62], [2.02, 0.64, 22.1], [1.14, 2.56, 20.17], [3.71, 6.69, 29.12], [4.55, 5.21, 26.96], [3.72, 6.7, 24.62], [4.67, 5.12, 22.39], [3.72, 6.74, 20.49], [1.16, 5.21, 29.12], [1.99, 3.72, 26.96], [1.17, 5.21, 24.62], [2.05, 3.81, 22.33], [1.17, 5.41, 19.73], [3.71, 9.67, 29.12], [4.55, 8.18, 26.96], [3.72, 9.68, 24.62], [4.48, 8.3, 22.44], [3.72, 9.48, 19.73], [1.16, 8.18, 29.12], [1.99, 6.7, 26.96], [1.17, 8.19, 24.62], [1.93, 6.59, 22.44], [1.17, 8.15, 20.49], [1.16, 11.16, 29.12], [1.99, 9.67, 26.96], [1.17, 11.16, 24.62], [2.11, 9.76, 22.39], [1.21, 10.89, 20.1]], "largest_force_eV_per_A": 0.022}, "run_times": ["structure search with the learned potential PET-MAD and D3 (114 atoms): 233 s on 16 vCPUs (AMD EPYC).", "r²SCAN+rVV10 relaxation of a slab in our DFT code, 8 runs (50 to 114 atoms): 89 to 1,568 s each on 16 vCPUs (AMD EPYC, Intel Xeon).", "r²SCAN+rVV10 single point of a slab in our DFT code, 7 runs (50 to 114 atoms): 39 to 254 s each on 16 vCPUs (AMD EPYC, Intel Xeon)."]}